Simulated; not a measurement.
{"formula": "Cs3RbZn2Cl8", "space_group": "P-3m1", "property": "spin–orbit splittings at the band edges", "method": {"name": "r²SCAN with spin–orbit coupling", "program": "dft", "known_error": "In our tests on 11 semiconductors with no atom heavier than tellurium, r²SCAN's split-off energies were typically 5% under the measured ones (in Carrier and Wei, arXiv:cond-mat/0403409), while its gaps are usually too narrow, and its spin splittings have had only one test against measurement (Sakano et al., arXiv:1205.3005)."}, "notes": ["The bands, and so the gap, were made self-consistent with spin–orbit coupling, with no atom moved.", "The crystal has an inversion, which with time reversal keeps every level twofold, so no band's spins are split.", "The remaining notes are on the crystal's structure and ground state.", "The gap of a halide in r²SCAN+rVV10 is typically 25 to 35% too narrow, by our tests."], "values": {"r²SCAN_gap_without_the_coupling_eV": 5.34, "r²SCAN_gap_with_the_coupling_eV": 5.3, "valence_top_at": "Γ", "conduction_bottom_at": "Γ", "valence_spin_splitting_meV": 0, "valence_spin_splitting_coefficient_α_eV_Å": 0, "conduction_spin_splitting_meV": 0, "conduction_spin_splitting_coefficient_α_eV_Å": 0}, "structure": {"cell": {"a": 7.499, "c": 9.698}, "sites": [["Cs", "1a", 0, 0, 0], ["Cs", "2d", "1/3", "2/3", 0.3735], ["Rb", "1b", 0, 0, 0.5], ["Zn", "2d", "1/3", "2/3", 0.8086], ["Cl", "2d", "1/3", "2/3", 0.0352], ["Cl", "6i", 0.175, 0.825, 0.7082]], "relaxed_in": "r²SCAN+rVV10", "starting_structure": "a calculated one from the Alexandria database"}, "ground_state": {"method": "r²SCAN+rVV10", "program": "dft", "energy_above_hull_meV_per_atom": 55, "magnetic_order": "none"}, "notes_on_the_results": {"notes": ["Without the coupling, neither edge is a threefold level that lies clear of the other bands, so no split-off energy is given."]}, "run_times": {"this_property": ["r²SCAN single point, 2 runs (14 atoms): 12 s (18 k-points) and 33 s (100 k-points) on 4 vCPUs (Intel Xeon).", "r²SCAN single point with band energies, 2 runs (14 atoms, 18 k-points): 19 s (bands at 24 k-points) and 20 s (bands at 3 k-points) on 4 vCPUs (Intel Xeon).", "r²SCAN+SOC single point with band energies (14 atoms, 18 k-points, with a search for the band edges over many further k-points): 16 s on 16 vCPUs (Intel Xeon).", "Together these used 9.9 vCPU-minutes."]}}